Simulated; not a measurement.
{"material": "amorphous C₉₃H₇ at 2.508 g/cm³", "family": "covalent amorphous films", "design": {"base": "C", "second": "H", "second_percent": 7, "third": null, "third_percent": 0, "fourth": null, "fourth_percent": 0, "packing": 75}, "nominal_atomic_percent": {"C": 93.0, "H": 7.0}, "method": "One cell of this glass, which learned potentials quenched from the melt and DFT then relaxed. One cell's values scatter about the glass's. Springs hindered gas molecules from forming while it was hot, and where there is Si they also hinder any O from bonding to C or H. The density is an input. So fast a quench leaves far more dangling bonds than a real film has, and the composition may really crystallise or unmix. VASP then calculated the cells in r²SCAN+rVV10 at one k-point, without spin. A cell counts as relaxed if no force is over 0.15 eV/Å. A learned potential proposes how the ions follow a strain or a field, and directions in which it slides are pinned. That can leave one cell's modulus a fifth too high. The moduli are Voigt's averages, an upper bound. Neighbours are counted within 0.4 Å of the sum of their covalent radii but not across four-membered rings, and their means are over the atoms other than hydrogen. The mean bond length averages each kind of bond's median, and leaves out bonds to hydrogen. The formation energy is from the elements' crystals and molecules, whose runs had their own cutoff and k-meshes, with no correction. The electrons' responses are plain r²SCAN's. The spectrum is of independent electrons on a finer mesh, with the empty bands raised by HSE06's shift. The index is at 633 nm, from ε∞ in a finite field, with that spectrum's dispersion. A defect's absorption can pull a cell's index below √ε∞.", "check_against_measurements": {"summary": "Against measurements on deposited films, at their measured densities, this method's mean error, and its root-mean-square error in a change, were: Young's modulus 15% high and 31% (9 cases, and 4 with no value); index 31% high and 76% (10 cases, and 7 with no value); dielectric constant κ 4% low and 23% (13 cases, and 1 with no value). Over amorphous materials of all sorts, they were 1% high and 2% for 50 bond lengths, and 1% high and 13% for 53 coordination numbers. The index did no better than predicting no change. No formation energy or thermal conductivity was compared.", "properties": {"Young's modulus": {"bar": "missed, with an error in a change of 31%, against a bar of 22% and 143% for predicting no change", "least_change_taken_as_resolved": "37%"}, "dielectric constant κ": {"bar": "missed, with an error in a change of 23%, against a bar of 15% and 40% for predicting no change", "least_change_taken_as_resolved": "27%"}, "mean bond length": {"bar": "missed, with an error in a change of 2.7% among films, against a bar of 2% and 22% for predicting no change", "least_change_taken_as_resolved": "4%"}, "mean coordination number": {"bar": "missed, with an error in a change of 13% (15% among films), against a bar of 10% and 69% for predicting no change", "least_change_taken_as_resolved": "17%"}}, "failed": {"refractive index": "an error in a change of 76%, against a bar of 3.5% and 18% for predicting no change"}}, "atoms_in_the_cell": {"C": 100, "H": 8}, "density_g_per_cm3": 2.508, "youngs_modulus_gpa": 406.754, "mean_coordination": 3.4, "mean_bond_length_angstrom": 1.506, "formation_energy_ev_per_atom": 0.538, "pressure_gpa": -5.087, "bulk_modulus_gpa": 224.743, "shear_modulus_gpa": 169.713, "failures": [], "structure_from_the_learned_potential": {"cubic_cell_side_angstrom": 9.285, "positions_angstrom": {"C": [[2.396, 5.302, 8.13], [7.734, 5.92, 6.59], [6.952, 4.659, 3.043], [3.778, 6.771, 1.484], [5.77, 1.372, 8.044], [3.982, 7.473, 7.689], [3.549, 5.847, 7.381], [7.42, 2.312, 3.822], [4.727, 1.138, 5.88], [0.089, 2.447, 5.682], [5.572, 2.816, 8.178], [4.644, 4.666, 1.329], [2.664, 1.504, 8.216], [6.599, 6.954, 3.711], [0.64, 9.258, 6.538], [2.49, 0.753, 3.164], [6.287, 6.244, 6.481], [3.511, 5.434, 1.672], [7.269, 0.572, 1.94], [2.851, 7.863, 1.729], [6.336, 5.16, 8.891], [9.163, 8.823, 8.953], [2.346, 8.399, 0.42], [8.495, 8.272, 3.828], [1.43, 9.156, 3.949], [4.342, 6.963, 5.246], [5.692, 2.546, 2.131], [4.677, 3.244, 1.588], [7.825, 4.499, 6.194], [6.972, 0.892, 3.365], [0.444, 8.413, 7.617], [8.741, 3.516, 6.658], [2.326, 4.899, 2.281], [0.306, 9.081, 3.19], [5.269, 8.309, 7.17], [6.071, 5.615, 3.632], [1.879, 7.175, 6.044], [0.578, 5.768, 0.337], [6.819, 0.563, 8.39], [2.423, 3.963, 8.618], [4.401, 3.391, 7.668], [1.113, 4.615, 1.339], [3.611, 4.648, 4.508], [8.851, 6.828, 6.185], [3.4, 0.409, 7.917], [6.946, 3.209, 2.553], [9.119, 7.623, 5.077], [5.628, 7.519, 5.885], [8.97, 1.684, 7.927], [4.694, 0.479, 7.172], [6.669, 4.048, 5.642], [0.565, 2.868, 3.213], [4.87, 9.246, 2.04], [2.501, 3.266, 6.274], [1.456, 3.022, 5.408], [1.551, 3.495, 4.104], [7.839, 3.427, 9.156], [7.19, 8.356, 1.59], [8.303, 0.826, 8.94], [5.675, 8.15, 1.439], [1.198, 6.022, 8.369], [1.148, 8.415, 5.335], [1.798, 3.602, 0.518], [5.105, 6.945, 1.071], [6.899, 6.159, 7.913], [1.709, 2.281, 0.964], [3.437, 4.135, 5.766], [3.316, 6.967, 6.401], [1.349, 1.73, 2.3], [5.59, 5.578, 0.699], [7.68, 7.41, 2.802], [6.386, 7.919, 4.658], [6.591, 2.647, 5.11], [8.142, 3.004, 1.353], [8.178, 7.768, 0.322], [4.837, 5.536, 4.628], [1.738, 1.308, 9.28], [6.519, 3.716, 8.698], [8.835, 2.386, 4.213], [7.212, 7.466, 8.483], [0.402, 0.624, 1.873], [0.801, 7.018, 7.206], [5.324, 1.966, 5.228], [2.534, 4.365, 3.578], [2.973, 2.884, 7.694], [3.162, 8.43, 8.537], [8.422, 6.312, 2.179], [7.275, 9.091, 4.399], [8.454, 5.026, 2.889], [1.133, 0.025, 0.516], [4.384, 4.616, 6.812], [8.355, 1.319, 1.211], [8.673, 3.054, 7.978], [5.573, 5.034, 5.931], [3.49, 9.134, 2.313], [8.845, 6.558, 0.912], [9.228, 3.889, 2.147], [6.503, 8.493, 8.018], [0.136, 1.265, 6.658], [5.828, 1.078, 2.335]], "H": [[3.988, 7.62, 4.451], [3.091, 1.397, 3.803], [8.879, 5.148, 3.896], [3.753, 2.71, 1.427], [7.155, 2.071, 5.865], [2.017, 7.529, 2.346], [1.699, 6.344, 5.355], [7.553, 0.283, 5.334]]}}, "structure_relaxed_by_dft": {"cubic_cell_side_angstrom": 9.285, "positions_angstrom": {"C": [[2.405, 5.324, 8.145], [7.736, 5.906, 6.57], [6.941, 4.662, 3.031], [3.785, 6.753, 1.493], [5.779, 1.376, 8.014], [3.98, 7.48, 7.671], [3.556, 5.869, 7.366], [7.42, 2.323, 3.836], [4.704, 1.127, 5.86], [0.103, 2.465, 5.715], [5.611, 2.828, 8.104], [4.631, 4.633, 1.325], [2.664, 1.532, 8.206], [6.625, 6.957, 3.737], [0.674, 9.246, 6.567], [2.491, 0.759, 3.165], [6.296, 6.257, 6.474], [3.5, 5.424, 1.649], [7.278, 0.569, 1.951], [2.846, 7.839, 1.733], [6.331, 5.165, 8.896], [9.168, 8.814, 8.978], [2.349, 8.385, 0.417], [8.506, 8.27, 3.821], [1.436, 9.158, 3.952], [4.342, 6.99, 5.217], [5.711, 2.532, 2.117], [4.663, 3.234, 1.616], [7.811, 4.485, 6.174], [7.009, 0.892, 3.377], [0.478, 8.406, 7.635], [8.742, 3.514, 6.675], [2.299, 4.893, 2.243], [0.327, 9.07, 3.184], [5.264, 8.322, 7.166], [6.082, 5.627, 3.626], [1.873, 7.162, 6.033], [0.524, 5.722, 0.309], [6.827, 0.562, 8.39], [2.459, 3.992, 8.653], [4.419, 3.417, 7.648], [1.071, 4.62, 1.324], [3.602, 4.66, 4.477], [8.852, 6.794, 6.154], [3.378, 0.428, 7.892], [6.956, 3.206, 2.551], [9.114, 7.602, 5.073], [5.628, 7.535, 5.882], [8.943, 1.662, 7.922], [4.7, 0.505, 7.174], [6.647, 4.053, 5.625], [0.574, 2.855, 3.209], [4.876, 9.234, 2.058], [2.501, 3.292, 6.284], [1.455, 3.039, 5.424], [1.55, 3.503, 4.108], [7.845, 3.444, 9.188], [7.205, 8.346, 1.602], [8.303, 0.806, 8.955], [5.698, 8.139, 1.455], [1.17, 6.002, 8.359], [1.149, 8.413, 5.347], [1.827, 3.618, 0.548], [5.133, 6.928, 1.106], [6.882, 6.156, 7.906], [1.743, 2.282, 0.99], [3.446, 4.137, 5.741], [3.314, 6.976, 6.384], [1.356, 1.726, 2.322], [5.597, 5.563, 0.709], [7.701, 7.421, 2.811], [6.405, 7.927, 4.672], [6.565, 2.644, 5.096], [8.158, 3.007, 1.375], [8.175, 7.764, 0.329], [4.826, 5.571, 4.598], [1.737, 1.333, 0.005], [6.521, 3.724, 8.708], [8.835, 2.422, 4.243], [7.208, 7.46, 8.479], [0.416, 0.627, 1.87], [0.787, 7.003, 7.199], [5.294, 1.948, 5.192], [2.52, 4.365, 3.558], [2.99, 2.92, 7.707], [3.145, 8.441, 8.53], [8.435, 6.317, 2.187], [7.308, 9.096, 4.413], [8.441, 5.019, 2.898], [1.138, 0.033, 0.523], [4.386, 4.648, 6.788], [8.37, 1.318, 1.216], [8.605, 3.019, 7.994], [5.566, 5.061, 5.903], [3.491, 9.124, 2.315], [8.821, 6.541, 0.908], [9.23, 3.88, 2.159], [6.501, 8.497, 8.019], [0.157, 1.267, 6.677], [5.847, 1.072, 2.323]], "H": [[3.985, 7.67, 4.436], [3.101, 1.395, 3.81], [8.849, 5.133, 3.918], [3.73, 2.689, 1.507], [7.105, 2.077, 5.874], [2.022, 7.478, 2.356], [1.699, 6.328, 5.344], [7.594, 0.293, 5.35]]}}, "run_times": ["melt and quenches on learned NEPs in LAMMPS, and an anneal on PET-MAD-S 1.6, 6 runs (102 to 108 atoms): 4,312 to 5,409 s each on 4 vCPUs (AMD EPYC).", "r²SCAN+rVV10 relaxation in VASP, 4 runs (102 to 108 atoms): 305 to 1,126 s each on 16 vCPUs (AMD EPYC).", "r²SCAN response to a field in VASP, with no result: 49 s on 16 vCPUs (AMD EPYC).", "r²SCAN+rVV10 elastic constants in VASP, 4 runs (102 to 108 atoms): 548 to 968 s each on 16 vCPUs (AMD EPYC).", "HSE06 levels in VASP, 2 runs (106 to 107 atoms): 52 to 90 s each on 16 vCPUs (AMD EPYC, Intel Xeon).", "r²SCAN optical spectrum in VASP, 2 runs (106 to 107 atoms): 204 to 357 s each on 16 vCPUs (AMD EPYC, Intel Xeon).", "r²SCAN response to a field in VASP (107 atoms): 672 s on 16 vCPUs (Intel Xeon).", "r²SCAN+rVV10 force constants in VASP (107 atoms): 1,129 s on 16 vCPUs (AMD EPYC)."]}